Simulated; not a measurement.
{"material": "amorphous SiO₂/largely crystalline HfO₂ with an oxide layer of 50% Nd and 50% U, at 3.6×10¹⁴ cations/cm²", "family": "thinner and thicker dipole layers between amorphous silica and largely crystalline hafnia", "design": {"dopant": "U", "codopant": "Nd", "share": 50, "cations": 4}, "added_cations_1e14_per_cm2": {"Nd": 1.81, "U": 1.81}, "method": "Learned potentials made this structure. NEP89 quenched the two films, and PET-MAD relaxed them, and then, with every mass set to 25 u, melted the middle of the stack at 5000 K, held it at 3200 K for 4.5 ps, cooled it to 1400 K in 9 ps and then to 100 K, and relaxed it. r²SCAN in our DFT code at 500 eV (PAW, Γ point, dipole correction) then relaxed it for up to 12 steps, towards 0.12 eV/Å. Atoms tagged 0 stayed where the potentials put them, and those tagged 2 moved as one body. The undoped stacks' and crystalline oxides' values were calculated beforehand in our DFT code, with the same PAW files. A threshold shift is the vacuum step of a blank, which is the same stack with a layer of HfO₂, less this stack's. The learned potential is poor for open 4f shells, so it melted La in place of Nd, and only the DFT relaxation tells the two apart. There Nd is trivalent, with its 4f electrons held in the core, so their levels are left out of the gap. The blank's layer has as many cations as this one. What HSE06 adds to the blank is taken from a blank with eight. No cell was tested for whether bonds still join the silica to the hafnia.", "check_against_measurements": "At this dose the method failed its check. With La, Al and Y, mean shifts from the blank were 0.165 V off, where predicting no shift gives 0.166, though the three came out in the measured order. From the stack with no layer, which wasn't the check's zero, they were 0.05 V off. The measured values were interpolated or scaled from other doses, and the other elements and quantities are unchecked at this one. No measured shift was compared for Nd. No measured shift was compared for U.", "limits": "There is no silicon channel, gate metal or fixed charge, and the layer was put at the interface by hand. The potentials have no explicit long-range electrostatics. PET-MAD's energies favour large dipoles more than r²SCAN's do, so it probably exaggerates differences between layers. The slab's free faces can set its gap. The melt's height is fixed by an assumed volume for each oxide, which the added thickness mostly repeats.", "note": "This is one small glass. Its step scatters from glass to glass by 0.6 to 1.2 V, depending on the layer, so only the mean of many is a prediction. A state's shares are as our DFT code divides it among the atoms, and another division would give other shares.", "caution": "Some of these results are doubtful; see the notes after them.", "zero_of_the_shifts": "The blank only adds HfO₂ to HfO₂, which should shift nothing, yet its vacuum step lies 0.21 ± 0.05 V from that of the stack with no layer, for an unknown cause. So the zero of these shifts is unsure by about that much, and those from the blank were mostly more negative than the measured ones.", "threshold_shift_of_all_cells_V": {"mean": -0.228, "standard_error": 0.063, "cells": 125, "mean_from_the_stack_with_no_layer": -0.016}, "r2SCAN": {"vacuum_step_hafnia_less_silica_eV": -0.996, "slab_gap_eV": 1.903, "highest_filled_state_shares": {"O": 0.95, "Si": 0.0, "Hf": 0.05, "U": 0.0, "Nd": 0.0}, "lowest_empty_state_shares": {"O": 0.1, "Si": 0.0, "Hf": 0.0, "U": 0.89, "Nd": 0.0}, "threshold_shift_V": -0.642, "largest_force_left_eV_per_angstrom": 0.117, "dopants": {"Nd": {"effective_coordination_number": 5.68, "oxygen_bond_angstrom": 2.426, "share_of_its_oxygens_on_Si": 0.46, "share_of_its_oxygens_on_Hf": 0.38}, "U": {"effective_coordination_number": 3.97, "oxygen_bond_angstrom": 1.976, "share_of_its_oxygens_on_Si": 0.2, "share_of_its_oxygens_on_Hf": 0.6}}, "Si_O_Si_bridges": 45, "oxygens_on_one_Si": 7, "O_O_bonds": 0}, "HSE06_on_that_structure": {"vacuum_step_hafnia_less_silica_eV": -1.084, "slab_gap_eV": 3.469}, "structure_from_the_learned_potentials": {"cell_angstrom": [10.5, 10.5, 28.0], "elements": "O O Si O Si O Si O O O O Si O Si O O Si O O O O O O Si O O O O Si O O O Si Si Si O O Si O O Si O Si O O Si Si O O Si O Si Si O Si Si O O O O O O O O O O O Si O O Si Si O O Hf Hf O O O Hf Hf O O O O Hf Hf O Hf O Hf Hf O O O O O O O Hf Hf O O O O O O O O O Hf Hf O O O Hf Hf O O Hf O Hf O O O O Hf O Hf Hf O Hf Hf O O O O O Hf O Hf O O O O O U O O O O Nd O O U Nd O", "tags": "0000110011101101010100000011000010000101101100111010111101000110010010101112212211121221222121112122111121111221121212222122211122211222121212211111111111111", "positions_angstrom": [[2.664, 7.051, 7.342], [5.564, 3.476, 7.814], [6.219, 0.589, 6.844], [2.446, 10.055, 8.754], [4.549, 4.388, 11.692], [9.627, 10.311, 9.032], [6.163, 3.412, 6.313], [1.375, 8.033, 5.31], [6.532, 0.433, 12.381], [6.845, 6.715, 9.921], [10.173, 7.81, 12.202], [8.824, 4.387, 7.131], [10.276, 6.652, 15.032], [6.626, 4.413, 13.982], [7.292, 1.156, 7.956], [1.337, 6.252, 10.842], [5.41, 6.345, 5.82], [4.162, 7.192, 9.644], [6.736, 7.254, 5.511], [0.722, 0.694, 11.088], [0.376, 8.959, 7.561], [8.032, 5.595, 7.811], [9.531, 3.603, 8.372], [0.558, 3.048, 8.394], [3.46, 4.846, 8.392], [6.916, 9.828, 6.109], [5.61, 3.641, 12.77], [7.177, 10.128, 10.011], [0.179, 8.973, 5.963], [4.008, 6.889, 5.126], [3.392, 2.081, 8.414], [5.607, 4.732, 5.496], [1.726, 5.615, 12.306], [7.649, 8.38, 6.301], [3.836, 6.4, 8.27], [9.908, 4.815, 5.991], [5.872, 1.86, 5.847], [10.274, 1.996, 10.954], [5.21, 6.528, 7.418], [0.941, 8.668, 10.118], [9.807, 3.892, 13.432], [7.77, 8.082, 7.912], [5.469, 7.124, 10.644], [9.458, 6.93, 9.696], [9.162, 8.438, 5.664], [3.307, 0.58, 7.792], [8.059, 6.826, 8.871], [9.9, 2.645, 12.381], [0.322, 4.973, 12.767], [0.934, 4.253, 5.885], [5.122, 5.905, 11.648], [4.21, 3.451, 8.678], [8.221, 0.617, 9.256], [10.43, 3.54, 14.861], [0.671, 9.731, 8.915], [5.966, 10.137, 11.09], [0.987, 2.714, 5.264], [4.585, 3.569, 10.292], [1.383, 4.032, 7.415], [1.86, 5.415, 5.252], [4.829, 0.07, 7.54], [0.784, 2.936, 9.983], [8.8, 1.795, 10.23], [2.594, 0.757, 6.337], [7.766, 3.491, 6.332], [8.202, 4.365, 13.514], [0.278, 0.039, 5.456], [2.464, 6.873, 5.722], [5.598, 8.534, 11.426], [0.528, 1.597, 7.645], [0.135, 7.367, 10.736], [1.073, 1.298, 6.115], [1.549, 9.81, 13.78], [2.201, 5.268, 16.651], [8.902, 5.246, 18.764], [2.424, 8.664, 22.454], [0.954, 8.667, 21.06], [6.505, 0.324, 15.207], [8.924, 8.675, 20.853], [2.426, 1.662, 22.453], [7.863, 9.575, 15.897], [7.733, 7.135, 18.856], [5.902, 5.738, 14.436], [1.278, 10.416, 22.874], [9.984, 8.384, 17.019], [2.425, 5.16, 22.451], [10.342, 3.414, 21.338], [4.809, 3.385, 19.065], [7.678, 5.166, 22.438], [3.723, 6.913, 22.823], [5.088, 6.915, 21.348], [9.057, 1.558, 18.654], [3.722, 10.413, 22.828], [6.412, 3.183, 15.086], [2.371, 6.999, 18.578], [3.902, 1.153, 13.696], [8.925, 1.665, 20.856], [4.035, 9.312, 14.882], [0.957, 5.163, 21.055], [5.086, 10.414, 21.35], [3.341, 5.057, 18.495], [2.76, 10.329, 17.694], [10.155, 10.389, 19.295], [9.763, 3.446, 19.283], [3.67, 8.668, 20.867], [4.537, 1.814, 16.884], [4.614, 8.018, 17.054], [4.792, 5.191, 17.102], [8.068, 10.198, 17.797], [6.2, 8.666, 21.054], [5.089, 3.414, 21.347], [0.81, 3.446, 16.632], [10.242, 6.876, 19.164], [6.202, 1.663, 21.061], [7.096, 7.841, 16.182], [10.343, 6.915, 21.336], [3.7, 8.642, 18.674], [8.975, 6.918, 22.806], [6.532, 10.412, 22.872], [7.677, 8.666, 22.439], [8.928, 5.167, 20.852], [6.223, 6.754, 17.608], [1.278, 3.415, 22.874], [8.973, 10.417, 22.816], [3.674, 1.661, 20.867], [10.206, 1.939, 17.154], [9.098, 8.713, 18.738], [1.876, 8.047, 15.87], [7.68, 1.664, 22.443], [10.34, 10.417, 21.34], [3.722, 3.41, 22.823], [5.811, 1.488, 13.841], [5.976, 3.304, 17.23], [6.202, 5.166, 21.053], [6.533, 3.418, 22.868], [1.28, 6.912, 22.869], [4.92, 6.912, 19.255], [8.973, 3.416, 22.809], [0.822, 6.84, 17.207], [3.674, 5.161, 20.867], [3.626, 1.572, 18.635], [0.956, 1.666, 21.058], [6.534, 6.916, 22.867], [9.296, 9.477, 14.551], [7.275, 4.934, 17.596], [2.304, 3.237, 18.308], [3.026, 0.215, 15.488], [4.554, 0.272, 10.673], [7.308, 2.286, 18.122], [2.175, 6.807, 13.336], [2.998, 4.552, 12.215], [3.869, 6.747, 15.149], [10.203, 5.09, 17.253], [2.032, 1.762, 15.754], [0.404, 8.212, 14.244], [2.624, 10.149, 11.589], [4.729, 10.396, 19.265]]}, "structure_after_r2SCAN": {"cell_angstrom": [10.5, 10.5, 28.0], "elements": "O O Si O Si O Si O O O O Si O Si O O Si O O O O O O Si O O O O Si O O O Si Si Si O O Si O O Si O Si O O Si Si O O Si O Si Si O Si Si O O O O O O O O O O O Si O O Si Si O O Hf Hf O O O Hf Hf O O O O Hf Hf O Hf O Hf Hf O O O O O O O Hf Hf O O O O O O O O O Hf Hf O O O Hf Hf O O Hf O Hf O O O O Hf O Hf Hf O Hf Hf O O O O O Hf O Hf O O O O O U O O O O Nd O O U Nd O", "tags": "0000110011101101010100000011000010000101101100111010111101000110010010101112212211121221222121112122111121111221121212222122211122211222121212211111111111111", "positions_angstrom": [[2.664, 7.051, 7.342], [5.564, 3.476, 7.814], [6.219, 0.589, 6.844], [2.446, 10.055, 8.754], [4.587, 4.243, 11.666], [9.472, 10.106, 8.934], [6.163, 3.412, 6.313], [1.375, 8.033, 5.31], [6.578, 0.337, 12.238], [6.854, 6.651, 9.934], [10.154, 7.41, 12.068], [8.824, 4.387, 7.131], [10.207, 6.09, 14.78], [6.675, 3.958, 13.964], [7.292, 1.156, 7.956], [1.332, 5.959, 10.664], [5.41, 6.345, 5.82], [4.165, 7.129, 9.681], [6.736, 7.254, 5.511], [0.698, 0.414, 10.476], [0.376, 8.959, 7.561], [8.032, 5.595, 7.811], [9.531, 3.603, 8.372], [0.558, 3.048, 8.394], [3.46, 4.846, 8.392], [6.916, 9.828, 6.109], [5.582, 3.441, 12.726], [7.095, 9.986, 9.893], [0.179, 8.973, 5.963], [4.008, 6.889, 5.126], [3.392, 2.081, 8.414], [5.607, 4.732, 5.496], [1.653, 5.252, 12.109], [7.649, 8.38, 6.301], [3.836, 6.4, 8.27], [9.908, 4.815, 5.991], [5.872, 1.86, 5.847], [10.28, 1.763, 10.748], [5.21, 6.528, 7.418], [0.972, 8.484, 10.054], [9.858, 3.41, 13.289], [7.77, 8.082, 7.912], [5.476, 7.014, 10.673], [9.48, 6.815, 9.572], [9.162, 8.438, 5.664], [3.307, 0.58, 7.792], [8.041, 6.813, 8.849], [10.042, 2.112, 12.294], [0.285, 4.511, 12.518], [0.934, 4.253, 5.885], [5.119, 5.786, 11.683], [4.21, 3.451, 8.678], [8.159, 0.485, 9.186], [10.557, 3.035, 14.659], [0.607, 9.739, 8.992], [5.944, 10.001, 11.008], [0.987, 2.714, 5.264], [4.661, 3.498, 10.25], [1.383, 4.032, 7.415], [1.86, 5.415, 5.252], [4.829, 0.07, 7.54], [0.772, 2.867, 9.983], [8.78, 1.67, 10.125], [2.594, 0.757, 6.337], [7.766, 3.491, 6.332], [8.241, 3.856, 13.438], [0.278, 0.039, 5.456], [2.464, 6.873, 5.722], [5.598, 8.424, 11.453], [0.528, 1.597, 7.645], [0.186, 7.145, 10.582], [1.073, 1.298, 6.115], [1.485, 9.306, 13.525], [2.095, 4.653, 16.372], [8.763, 4.492, 18.427], [2.299, 7.882, 22.097], [0.829, 7.885, 20.703], [6.29, -0.282, 14.943], [8.8, 7.894, 20.496], [2.301, 0.88, 22.096], [7.721, 9.053, 15.614], [7.574, 6.333, 18.473], [6.006, 5.228, 14.65], [1.154, 9.634, 22.518], [9.892, 7.741, 16.718], [2.3, 4.378, 22.094], [10.217, 2.632, 20.981], [4.686, 2.623, 18.78], [7.554, 4.384, 22.081], [3.598, 6.131, 22.467], [4.963, 6.133, 20.991], [8.931, 0.786, 18.33], [3.597, 9.632, 22.472], [6.41, 2.611, 14.917], [2.24, 6.302, 18.32], [3.757, 0.581, 13.451], [8.8, 0.883, 20.499], [3.929, 8.634, 14.566], [0.832, 4.381, 20.698], [4.961, 9.633, 20.994], [3.245, 4.377, 18.226], [2.656, 9.6, 17.415], [10.008, 9.604, 18.944], [9.765, 2.683, 18.872], [3.546, 7.887, 20.511], [4.438, 1.087, 16.554], [4.496, 7.229, 16.676], [4.639, 4.394, 16.801], [7.892, 9.542, 17.536], [6.075, 7.884, 20.698], [4.964, 2.632, 20.991], [0.641, 2.685, 16.516], [10.082, 6.143, 18.819], [6.078, 0.881, 20.704], [7.106, 7.308, 15.978], [10.219, 6.133, 20.98], [3.615, 7.867, 18.334], [8.85, 6.136, 22.449], [6.407, 9.631, 22.516], [7.552, 7.884, 22.083], [8.803, 4.385, 20.496], [6.144, 5.972, 17.101], [1.153, 2.633, 22.518], [8.849, 9.636, 22.459], [3.55, 0.88, 20.51], [9.931, 1.177, 16.702], [8.874, 7.959, 18.38], [1.793, 7.472, 15.68], [7.555, 0.882, 22.087], [10.215, 9.636, 20.984], [3.598, 2.628, 22.467], [5.65, 1.053, 13.748], [5.852, 2.576, 17.024], [6.078, 4.384, 20.697], [6.408, 2.636, 22.512], [1.156, 6.13, 22.512], [4.81, 6.101, 18.86], [8.848, 2.634, 22.452], [0.677, 6.156, 16.94], [3.549, 4.379, 20.51], [3.515, 0.81, 18.329], [0.831, 0.884, 20.702], [6.409, 6.135, 22.51], [9.191, 9.001, 14.304], [7.18, 4.161, 17.232], [2.204, 2.518, 18.003], [2.922, -0.497, 15.218], [4.532, 0.117, 10.597], [7.175, 1.582, 17.956], [2.051, 6.404, 13.187], [3.012, 4.288, 12.136], [3.595, 5.996, 14.972], [10.071, 4.408, 16.937], [1.887, 0.997, 15.569], [0.293, 7.729, 14.092], [2.624, 9.938, 11.415], [4.641, 9.628, 18.91]]}, "notes_on_the_results": {"known_limit": "Where our DFT code holds a lanthanide's 4f shell in the core, it uses pslibrary's PAW files with an added f projector. That projector was set by agreement with VASP, so a repeat in VASP isn't wholly independent. "}, "run_times": ["melt and quench of 2 cells with the learned potential PET-MAD, 64 runs (157 atoms): 1,991 to 5,179 s each on 4 vCPUs (AMD EPYC, Intel Xeon).", "r²SCAN relaxation in our DFT code, 126 runs (157 atoms): 367 to 2,082 s each on 16 vCPUs (AMD EPYC, Intel Xeon).", "HSE06 single point in our DFT code, 4 runs (157 atoms): 545 to 947 s each on 16 vCPUs (AMD EPYC)."]}